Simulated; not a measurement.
{"formula": "SmNbO4", "space_group": "C2/c", "property": "the electronic and static permittivities, Born charges and optical vibrations at Γ", "method": {"name": "the dielectric response, starting from the crystal as relaxed in LDA", "program": "our DFT code", "run_in": "LDA", "as_run": ["Our DFT code calculated the response to a field and the vibrations at Γ by perturbation theory in LDA, for the relaxed crystal."], "by_quantity": ["birefringence: LDA, of the electrons alone, at long wavelengths; in size", "refractive index: LDA, of the electrons alone, at long wavelengths"], "in_general": "Perturbation theory gives the electronic permittivity and, except in most magnets, the Born charges. Where it can't take the ground state's functional, another stands in. Harmonic vibrations give the ions' part. Against measurements, r²SCAN's electronic permittivity was typically 5% off (HSE06's 2%), at worst 31% high or 66% low, and the top frequency 3%. Across 120 crystals, r²SCAN's static permittivity was typically 4% off below 20, and 21% above. Our DFT code gives the electrons' response and force constants. A repeat uses VASP. Our own scripts take slopes where runs give only forces or Berry phases, impose symmetry and sum rules, find the modes, and apply Gonze and Lee's formulas.", "caveats": ["Our PAW files hold the 4f electrons of Sm in the core, as those of a trivalent ion, so its 4f moments and levels are left out unless a method treats that shell by name."]}, "notes": ["Our DFT code calculated the response to a field and the vibrations at Γ by perturbation theory in LDA, for the relaxed crystal."], "structure": {"cell": {"a": 7.022, "b": 10.977, "c": 5.059, "beta": 130.69}, "sites": [["Sm", "4e", 0, 0.1301, 0.25], ["Nb", "4e", 0, 0.6021, 0.25], ["O", "8f", 0.154, 0.2904, 0.6603], ["O", "8f", 0.2402, 0.4695, 0.2048]], "relaxed_in": "LDA", "starting_structure": "a calculated one from the Materials Project"}, "values": {"electronic_permittivity": 4.98, "static_permittivity": 19.5, "refractive_index": 2.231, "birefringence": 0.134, "lowest_optical_vibration_at_Γ_in_cm⁻¹": 123, "highest_vibration_at_Γ_without_the_longitudinal_shift_in_cm⁻¹": 808, "highest_vibration_at_Γ_with_the_longitudinal_shift_in_cm⁻¹": 835}, "notes_on_the_results": {"notes": ["Electronic permittivity ε∞, with the ions held: 4.80 along b, and from 4.77 to 5.37 in the plane of a and c, with a mean of 4.98. Well below the gap and above the vibrations, the mean gives a refractive index of 2.231, and the birefringence is 0.134.", "Born charges in e, as means over directions: Sm +4.38 (principal values +4.02, +4.32 and +4.79), Nb +5.61 (principal values +4.59, +5.47 and +6.77), O1 −2.50 (principal values −4.24, −1.98 and −1.27), O2 −2.50 (principal values −3.74, −1.97 and −1.78).", "Static permittivity, with the ions free and the cell held: 13.6 along b, and from 14.7 to 30.2 in the plane of a and c, with a mean of 19.5. Of the 14.5 that the ions add to the mean, 4.85 comes from the vibration at 157 cm⁻¹ (kinetic energy 82% O and 10% Nb) and 3.13 from that at 182 cm⁻¹ (83% O and 13% Sm). The polar vibrations' mean frequency, weighted by what each adds and taken over inverse squares, is 202 cm⁻¹.", "Optical vibrations at Γ, without the longitudinal shift, run from 123 to 808 cm⁻¹, and number 33. The lowest one's kinetic energy is 82% Sm and 14% Nb, and the highest one's 95% O. With the field that a long polar wave brings, the highest frequency in any direction is 835 cm⁻¹, and that vibration's kinetic energy is 81% O and 18% Nb."]}, "run_times": {"this_calculation": ["Our DFT code, LDA DFPT Γ-point phonons, permittivity and Born charges with their ground state (12 atoms, 75 k-points, 144-point k-mesh for the field's response in a reduced basis): 53 s on 16 vCPUs (AMD EPYC)."]}}